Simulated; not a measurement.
{"series": "Ions by the loss of a monomer from the dimer of GaX3, in the gas", "what_changes": "the ligand X", "about": "These values are gathered from the members' own records, and the series may have further members that aren't given here. A pair of members is compared in the methods that have both. The methods disagree on it if two put it in opposite orders, each by more than any stated margin, and it's otherwise too close to tell if one is within that margin. Signs are counted likewise. A percentage is null where the mean size is within the margin. Agreement between methods doesn't show that they're right.", "quantities": [{"quantity": "the threshold at 0 K of dissociative ionisation, in eV", "methods_and_checks": ["A threshold is the least energy that an electron has to bring for the parts at rest, with no barrier or resonance calculated, and a negative one means that the step gives out energy. Single points in PySCF, in a triple-zeta basis with diffuse functions (quadruple zeta for CCSD(T)), on ωB97X-D3(BJ) structures, with a shared spin–orbit shift and, unless the value is vertical, zero-point energy. A member may never have been made. Each ion has the lowest form that any start reached. Other isomers weren't searched for, and may lie lower. The check that follows covers only the members that are marked as within it. On 16 measured thresholds of dissociative ionisation (of halomethanes, three hydrides and three carbonyls), ωB97M-V is off by a mean of 0.25 eV (2.1%), which passes the limit of 3% that was set beforehand, as do its trends."], "members": [{"member": "e⁻ + [GaH3]2 → GaH3⁺ (as loosely held pieces) + GaH3 + 2 e⁻ (X = H)", "note": "GaH3⁺ has 1 stretched or broken Ga–H bond (2.17 Å). Without the long bond, its pieces are GaH2 (Hirshfeld charge +0.82) and H (Hirshfeld charge +0.18). So this value isn't comparable with an intact ion's.", "ωB97M-V": 11.22, "PBE0-D3(BJ)": 11.2, "r²SCAN-D4": 11.34, "B2GP-PLYP-D3(BJ)": 11.2, "CCSD(T)": 11.33}, {"member": "e⁻ + [GaF3]2 → GaF3⁺ + GaF3 + 2 e⁻ (X = F)", "ωB97M-V": 15.58, "PBE0-D3(BJ)": 15.33, "r²SCAN-D4": 15.3, "B2GP-PLYP-D3(BJ)": 15.86}, {"member": "e⁻ + [GaBr3]2 → GaBr3⁺ + GaBr3 + 2 e⁻ (X = Br)", "ωB97M-V": 11.28, "PBE0-D3(BJ)": 11.17, "r²SCAN-D4": 11.12, "B2GP-PLYP-D3(BJ)": 11.4}, {"member": "e⁻ + [GaI3]2 → GaI3⁺ + GaI3 + 2 e⁻ (X = I)", "ωB97M-V": 10.14, "PBE0-D3(BJ)": 10.08, "r²SCAN-D4": 9.89, "B2GP-PLYP-D3(BJ)": 10.24}], "agreement": {"margin": 0.05, "all methods": {"on_each_member's_sign": {"agree": 4, "disagree": 0}, "on_each_pair's_order": {"agree": 5, "disagree": 1}}, "PBE0-D3(BJ) against ωB97M-V": {"on_each_member's_sign": {"agree": 4, "disagree": 0}, "on_each_pair's_order": {"agree": 5, "disagree": 0, "too_close_to_tell": 1}, "mean_difference": -0.11, "mean_absolute_difference_as_percent_of_the_mean_size": 0.9, "mean_absolute_difference_in_changes_between_members_as_percent_of_their_mean_size": 4.5}, "r²SCAN-D4 against ωB97M-V": {"on_each_member's_sign": {"agree": 4, "disagree": 0}, "on_each_pair's_order": {"agree": 5, "disagree": 1}, "mean_difference": -0.143, "mean_absolute_difference_as_percent_of_the_mean_size": 1.7, "mean_absolute_difference_in_changes_between_members_as_percent_of_their_mean_size": 7.9}, "B2GP-PLYP-D3(BJ) against ωB97M-V": {"on_each_member's_sign": {"agree": 4, "disagree": 0}, "on_each_pair's_order": {"agree": 6, "disagree": 0}, "mean_difference": 0.12, "mean_absolute_difference_as_percent_of_the_mean_size": 1.1, "mean_absolute_difference_in_changes_between_members_as_percent_of_their_mean_size": 5.6}}}, {"quantity": "the threshold at 0 K of dissociative attachment, with the electron on what remains, in eV", "methods_and_checks": ["A threshold is the least energy that an electron has to bring for the parts at rest, with no barrier or resonance calculated, and a negative one means that the step gives out energy. Single points in PySCF, in a triple-zeta basis with diffuse functions (quadruple zeta for CCSD(T)), on ωB97X-D3(BJ) structures, with a shared spin–orbit shift and, unless the value is vertical, zero-point energy. A member may never have been made. Each ion has the lowest form that any start reached. Other isomers weren't searched for, and may lie lower. Thresholds of attachment aren't checked against measurements."], "members": [{"member": "e⁻ + [GaH3]2 → GaH3⁻ + GaH3 (X = H)", "ωB97M-V": 0.72, "PBE0-D3(BJ)": 0.75, "r²SCAN-D4": 0.73, "B2GP-PLYP-D3(BJ)": 0.85, "CCSD(T)": 0.74}, {"member": "e⁻ + [GaF3]2 → GaF3⁻ + GaF3 (X = F)", "ωB97M-V": -0.1, "PBE0-D3(BJ)": -0.2, "r²SCAN-D4": -0.12, "B2GP-PLYP-D3(BJ)": 0.0}, {"member": "e⁻ + [GaBr3]2 → GaBr3⁻ + GaBr3 (X = Br)", "ωB97M-V": -1.13, "PBE0-D3(BJ)": -1.1, "r²SCAN-D4": -1.21, "B2GP-PLYP-D3(BJ)": -0.93}, {"member": "e⁻ + [GaI3]2 → GaI3⁻ + GaI3 (X = I)", "ωB97M-V": -1.38, "PBE0-D3(BJ)": -1.29, "r²SCAN-D4": -1.52, "B2GP-PLYP-D3(BJ)": -1.07}], "agreement": {"margin": 0.05, "all methods": {"on_each_member's_sign": {"agree": 3, "disagree": 0, "too_close_to_tell": 1}, "on_each_pair's_order": {"agree": 6, "disagree": 0}}, "PBE0-D3(BJ) against ωB97M-V": {"on_each_member's_sign": {"agree": 4, "disagree": 0}, "on_each_pair's_order": {"agree": 6, "disagree": 0}, "mean_difference": 0.0125, "mean_absolute_difference_as_percent_of_the_mean_size": 7.5, "mean_absolute_difference_in_changes_between_members_as_percent_of_their_mean_size": 7.8}, "r²SCAN-D4 against ωB97M-V": {"on_each_member's_sign": {"agree": 4, "disagree": 0}, "on_each_pair's_order": {"agree": 6, "disagree": 0}, "mean_difference": -0.0575, "mean_absolute_difference_as_percent_of_the_mean_size": 7.5, "mean_absolute_difference_in_changes_between_members_as_percent_of_their_mean_size": 7.0}, "B2GP-PLYP-D3(BJ) against ωB97M-V": {"on_each_member's_sign": {"agree": 3, "disagree": 0, "too_close_to_tell": 1}, "on_each_pair's_order": {"agree": 6, "disagree": 0}, "mean_difference": 0.185, "mean_absolute_difference_as_percent_of_the_mean_size": 22.2, "mean_absolute_difference_in_changes_between_members_as_percent_of_their_mean_size": 9.5}}}]}